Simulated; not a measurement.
{"formula": "Ti3N2", "space_group": "R-3c", "property": "optical response and colour of a metal", "method": {"name": "r²SCAN", "program": "dft", "known_error": "In our tests on 21 metals, its reflectance near 633 nm missed the measured one by 4 percentage points in the median, but by 19 to 28 in copper, TiN and AuAl₂, and in an earlier test by 38 in VN."}, "notes": ["The spectrum is that of independent particles, without local fields or spin–orbit coupling. The free electrons' damping isn't calculated, but taken as 0.1 eV. The transitions between bands are smeared by 0.1 eV, and their lifetimes, which would smooth peaks and dips, are left out.", "A reflectance is a flat surface's at normal incidence, and the colour is that of its mirror reflection in daylight. They and ε are means over polarisations. The film is free-standing and has that mean ε, and the sunlight is AM1.5G. The sphere is far smaller than the wavelength, and a value for a range is a mean over photon energy. The dip is the lowest clear local minimum from 390 to 750 nm, and its place is only rough.", "The lowest plasmon is taken as the first energy at which ε₁ rises through zero with an ε₂ under 2, or under 5 if that zero is sharp. The strongest peak of energy loss can lie far higher. Over 8 eV ε₁ often grazes zero, so the plasmon can be many eV wide, and another zero could have counted. Its energy hasn't been tested against measurement."], "structure": {"cell": {"a": 5.17, "c": 14.413}, "sites": [["Ti", "18e", 0.3233, 0, 0.25], ["N", "12c", 0, 0, 0.1595]], "relaxed_in": "r²SCAN", "starting_structure": "a calculated one from the Materials Project"}, "values": {"unscreened_plasma_energy_of_free_electrons_eV": 2.93, "least_unscreened_plasma_energy_over_polarisations_eV": 2.67, "polarisation_of_plasmon_and_onset": "along c", "lowest_plasmon_eV": 13.44, "interband_onset_eV": null, "reflectance_percent": {"450 nm": 43, "550 nm": 51, "633 nm": 51, "650 nm": 50}, "permittivity_at_633_nm": {"ε1": 4.0, "ε2": 20}, "dip_in_reflectance": {"wavelength_nm": 460, "reflectance_percent": 43}, "interband_ε2": {"0.5 eV": 69, "0.75 eV": 42, "1 eV": 32, "1.25 eV": 23, "1.5 eV": 19, "2 eV": 20, "3 eV": 15, "5 eV": 8.3}, "colour_CIELAB": {"L*": 76, "a*": 0, "b*": 6, "C*": 6}, "sunlight_absorbed_by_an_opaque_piece_percent": 46, "daylight_through_a_10_nm_film_percent": 26, "width_of_hyperbolic_range_eV": 0.0, "absorption_of_a_small_sphere_in_water_um2_per_um3": {"400 to 700 nm": 15, "700 to 1350 nm": 6.2}, "mean_interband_ε2_from_800_to_2500_nm": 34}, "ground_state": {"method": "r²SCAN", "program": "dft", "energy_above_hull_meV_per_atom": 55, "magnetic_order": "none"}, "notes_on_the_results": {"notes": ["The free electrons' plasma energy is 2.93 eV (2.7 across c and 3.4 along c). The plasmon is given for light polarised along c, where the crystal conducts best. That polarisation's ε₁ first rises through zero at 1.38 eV, but with an ε₂ of 19 that is too damped to count as a plasmon. The lowest zero that is sharp, or has little loss, is the plasmon at 13.44 eV.", "For light polarised along c, the ε₂ of the transitions between bands is already over 1 at 0.3 eV, the lowest energy that is looked at, so no onset is given. A clear window, in which it stays under 1 just above the plasmon, is looked for only where the plasmon lies under 5 eV.", "At 633 nm, depending on the polarisation, it reflects 49% across c and 54% along c, a contrast of 5 points.", "The absorption of a small sphere of it in water has no strong, clear peak between 0.5 and 5 eV, but rises to 44 μm² per μm³ by 5 eV. The sphere's plasmon needs ε₁ near −3.5 and a small ε₂.", "From 2.57 eV to 3.65 eV, ε₁ is negative for one polarisation and positive for another, and that is the widest of several such stretches. But to count as hyperbolic it has to be larger in size than ε₂ in both, and no such range is 0.05 eV wide. Within that stretch it comes nearest at 2.95 eV, where ε is 4.1 + 15i across c and −4.3 + 16i along c.", "The remaining notes are on the crystal's structure and ground state.", "Another structure of this formula, one built by analogy with a form of Hf₃N₂, in space group R-3m, lies 45 meV per atom below the crystal."]}, "run_times": {"this_property": ["r²SCAN single point with independent-particle optics (10 atoms, 675 k-points, 67 empty bands): 65 min on 4 vCPUs (AMD EPYC)."]}}